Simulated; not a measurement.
{"material": "amorphous SiO₂/largely crystalline HfO₂ with an oxide layer of Dy, at 10.9×10¹⁴ cations/cm²", "family": "thinner and thicker dipole layers between amorphous silica and largely crystalline hafnia", "design": {"dopant": "Dy", "codopant": null, "share": 50, "cations": 12}, "added_cations_1e14_per_cm2": {"Dy": 10.88}, "method": "Learned potentials made this structure. NEP89 quenched the two films, and PET-MAD relaxed them, and then, with every mass set to 25 u, melted the middle of the stack at 5000 K, held it at 3200 K for 4.5 ps, cooled it to 1400 K in 9 ps and then to 100 K, and relaxed it. r²SCAN in our DFT code at 500 eV (PAW, Γ point, dipole correction) then relaxed it for up to 12 steps, towards 0.12 eV/Å. Atoms tagged 0 stayed where the potentials put them, and those tagged 2 moved as one body. The undoped stacks' and crystalline oxides' values were calculated beforehand in our DFT code, with the same PAW files. A threshold shift is the vacuum step of a blank, which is the same stack with a layer of HfO₂, less this stack's. The learned potential is poor for open 4f shells, so it melted Y in place of Dy, and only the DFT relaxation tells the two apart. There Dy is trivalent, with its 4f electrons held in the core, so their levels are left out of the gap. The blank's layer has as many cations as this one. What HSE06 adds to the blank is taken from a blank with eight. No cell was tested for whether bonds still join the silica to the hafnia.", "check_against_measurements": "At this dose the method failed its check. With La, Al and Y, mean shifts from the blank were 0.37 V off, where predicting no shift gives 0.29, though the three came out in the measured order. From the stack with no layer, which wasn't the check's zero, they were 0.20 V off. The measured values were interpolated or scaled from other doses, and the other elements and quantities are unchecked at this one. Measured with Dy alone, in other stacks: about −0.25 V from a 1 nm cap, of which an unknown share reached the interface (Van Elshocht et al., Journal of Vacuum Science and Technology B 27, 209, 2009).", "limits": "There is no silicon channel, gate metal or fixed charge, and the layer was put at the interface by hand. The potentials have no explicit long-range electrostatics. PET-MAD's energies favour large dipoles more than r²SCAN's do, so it probably exaggerates differences between layers. The slab's free faces can set its gap. The melt's height is fixed by an assumed volume for each oxide, which the added thickness mostly repeats.", "note": "This is one small glass. Its step scatters from glass to glass by 0.6 to 1.2 V, depending on the layer, so only the mean of many is a prediction. A state's shares are as our DFT code divides it among the atoms, and another division would give other shares.", "caution": "Some of these results are doubtful; see the notes after them.", "zero_of_the_shifts": "The blank only adds HfO₂ to HfO₂, which should shift nothing, yet its vacuum step lies 0.41 ± 0.05 V from that of the stack with no layer, for an unknown cause. So the zero of these shifts is unsure by about that much, and those from the blank were mostly more negative than the measured ones.", "threshold_shift_of_all_cells_V": {"mean": -0.648, "standard_error": 0.07, "cells": 127, "mean_from_the_stack_with_no_layer": -0.243}, "r2SCAN": {"vacuum_step_hafnia_less_silica_eV": -0.502, "slab_gap_eV": 4.118, "highest_filled_state_shares": {"Si": 0.0, "O": 0.95, "Hf": 0.03, "Dy": 0.02}, "lowest_empty_state_shares": {"Si": 0.09, "O": 0.62, "Hf": 0.01, "Dy": 0.29}, "threshold_shift_V": -1.427, "largest_force_left_eV_per_angstrom": 0.371, "dopants": {"Dy": {"effective_coordination_number": 5.12, "oxygen_bond_angstrom": 2.264, "share_of_its_oxygens_on_Si": 0.45, "share_of_its_oxygens_on_Hf": 0.39}}, "Si_O_Si_bridges": 41, "oxygens_on_one_Si": 14, "O_O_bonds": 0}, "structure_from_the_learned_potentials": {"cell_angstrom": [10.5, 10.5, 31.0], "elements": "Si Si O O Si O O Si O Si Si Si O O O O Si Si O O O O Si O O O O O Si O Si O O O O O Si O Si O Si O O O O O O O O O Si O Si Si Si Si O Si O O O O O Si Si O O O O O O Si O Hf O Hf O O O O O O O O O Hf O Hf Hf O O O O O O Hf Hf O Hf Hf O O O O O O Hf Hf O Hf Hf Hf O O Hf O Hf O O Hf O Hf O O Hf Hf O Hf O O O O O O Hf O O O O Hf O Hf O O O O O O Dy Dy Dy O O O Dy O O O O Dy O Dy Dy O O O Dy O Dy O Dy O Dy Dy", "tags": "011000010001101000101101010110100101011010111000000101110001111011010101222121111121211212211212111121122221112122212222222212112221112211221111111111111111111111111111111111", "positions_angstrom": [[4.136, 7.156, 6.467], [8.788, 9.99, 12.949], [7.539, 1.998, 10.756], [8.192, 3.64, 8.785], [0.783, 10.255, 6.119], [3.46, 0.611, 9.151], [5.888, 6.121, 8.686], [2.721, 6.489, 10.87], [10.328, 5.417, 8.064], [1.398, 2.364, 6.612], [1.23, 7.497, 6.038], [5.468, 9.189, 15.99], [8.93, 9.166, 11.544], [1.045, 3.868, 6.188], [3.165, 4.937, 10.95], [9.166, 0.664, 8.984], [3.33, 0.616, 7.544], [4.938, 7.411, 9.082], [0.538, 5.033, 13.665], [4.761, 0.127, 7.004], [5.971, 2.45, 12.859], [6.66, 5.604, 13.013], [5.347, 4.935, 7.663], [3.021, 0.729, 12.007], [4.253, 4.158, 8.573], [8.909, 9.069, 14.222], [7.31, 9.97, 7.22], [1.454, 6.54, 9.896], [8.972, 7.613, 11.126], [4.71, 5.647, 6.348], [8.481, 3.198, 10.305], [0.608, 2.029, 7.993], [0.932, 1.259, 5.483], [0.97, 0.62, 10.298], [3.703, 7.352, 8.026], [5.76, 4.625, 10.731], [5.804, 9.42, 7.288], [3.912, 2.622, 10.647], [6.957, 5.433, 11.46], [8.168, 1.87, 6.838], [0.016, 1.428, 9.362], [9.794, 10.191, 6.715], [7.409, 0.331, 12.837], [5.449, 0.512, 10.998], [4.109, 7.3, 10.495], [0.265, 6.257, 5.595], [1.03, 7.616, 7.667], [5.348, 8.243, 6.22], [2.071, 10.156, 7.137], [5.714, 8.797, 8.792], [7.937, 3.423, 7.212], [10.062, 2.717, 10.379], [8.584, 0.428, 7.462], [3.932, 0.989, 10.684], [4.32, 4.084, 10.206], [0.773, 6.551, 13.168], [6.418, 3.913, 7.035], [10.377, 4.962, 6.502], [2.784, 7.264, 5.61], [7.502, 6.9, 10.977], [8.921, 2.785, 14.18], [8.3, 4.462, 11.321], [1.168, 2.188, 14.224], [0.256, 6.779, 8.832], [6.548, 1.35, 11.879], [9.891, 6.839, 12.261], [2.973, 2.084, 6.914], [9.576, 7.505, 9.622], [0.846, 8.879, 5.268], [6.781, 8.817, 16.847], [8.918, 4.305, 6.257], [10.113, 1.733, 14.474], [3.494, 0.273, 25.668], [10.114, 7.271, 24.205], [5.98, 2.022, 23.905], [9.03, 5.466, 21.477], [5.978, 5.521, 23.912], [2.202, 7.343, 20.96], [9.9, 0.999, 15.881], [5.919, 4.159, 18.227], [6.939, 4.618, 15.444], [4.564, 1.927, 19.907], [0.729, 9.02, 23.912], [0.947, 7.393, 14.532], [0.727, 5.522, 23.918], [8.898, 1.368, 17.814], [1.678, 9.495, 19.135], [2.201, 2.022, 25.297], [6.059, 0.39, 20.466], [8.743, 3.77, 25.673], [8.704, 2.027, 23.709], [7.316, 5.181, 20.65], [9.937, 0.23, 22.097], [3.457, 2.029, 23.713], [8.774, 6.993, 18.474], [10.114, 3.771, 24.202], [3.252, 2.074, 21.492], [2.098, 3.838, 21.234], [0.747, 3.551, 19.444], [8.656, 1.899, 21.623], [5.979, 9.02, 23.909], [2.203, 0.143, 21.701], [9.685, 3.652, 22.044], [3.455, 9.019, 23.716], [3.492, 3.771, 25.671], [8.701, 5.52, 23.716], [2.2, 5.52, 25.301], [3.484, 8.93, 21.52], [4.51, 9.597, 19.936], [8.541, 9.071, 21.653], [2.2, 9.02, 25.3], [0.689, 0.163, 20.386], [8.743, 0.274, 25.663], [8.741, 7.271, 25.675], [7.449, 9.02, 25.297], [9.577, 7.298, 22.06], [10.117, 0.272, 24.196], [6.302, 3.77, 25.722], [3.452, 5.52, 23.715], [7.451, 2.022, 25.293], [3.492, 7.27, 25.67], [4.867, 0.272, 24.198], [6.304, 0.273, 25.722], [1.052, 3.77, 25.728], [3.225, 5.628, 21.51], [7.449, 5.52, 25.3], [9.418, 9.813, 17.622], [5.765, 4.0, 20.201], [1.054, 0.272, 25.723], [1.051, 7.273, 25.732], [6.301, 7.272, 25.725], [9.796, 1.65, 19.901], [4.7, 0.361, 22.115], [1.881, 1.76, 19.736], [4.863, 3.771, 24.197], [8.703, 9.017, 23.714], [7.009, 2.408, 20.685], [10.47, 5.353, 20.073], [0.729, 2.023, 23.909], [4.864, 7.269, 24.199], [4.533, 7.262, 22.103], [7.915, 8.776, 18.472], [7.377, 0.398, 18.87], [4.618, 3.737, 22.03], [3.299, 5.657, 15.901], [4.158, 5.224, 19.875], [4.177, 9.277, 17.031], [10.01, 0.663, 13.116], [6.535, 2.213, 14.982], [0.492, 7.454, 19.213], [10.422, 9.163, 15.779], [9.705, 3.322, 18.085], [2.152, 6.883, 12.332], [4.568, 3.244, 15.215], [3.323, 0.243, 18.446], [5.027, 7.876, 15.062], [1.774, 4.323, 17.979], [7.561, 2.358, 16.879], [7.432, 0.274, 21.957], [3.213, 1.164, 15.02], [1.12, 7.372, 17.133], [2.893, 7.945, 15.83], [8.674, 4.938, 14.024], [5.4, 0.172, 15.245], [7.053, 8.772, 20.381], [9.397, 5.454, 15.934], [0.992, 5.396, 16.089], [9.754, 9.136, 20.082], [8.007, 4.678, 17.43], [1.958, 9.901, 15.381], [3.885, 3.857, 17.32], [3.155, 1.82, 17.011], [1.214, 1.849, 11.999], [5.165, 5.438, 14.66]]}, "structure_after_r2SCAN": {"cell_angstrom": [10.5, 10.5, 31.0], "elements": "Si Si O O Si O O Si O Si Si Si O O O O Si Si O O O O Si O O O O O Si O Si O O O O O Si O Si O Si O O O O O O O O O Si O Si Si Si Si O Si O O O O O Si Si O O O O O O Si O Hf O Hf O O O O O O O O O Hf O Hf Hf O O O O O O Hf Hf O Hf Hf O O O O O O Hf Hf O Hf Hf Hf O O Hf O Hf O O Hf O Hf O O Hf Hf O Hf O O O O O O Hf O O O O Hf O Hf O O O O O O Dy Dy Dy O O O Dy O O O O Dy O Dy Dy O O O Dy O Dy O Dy O Dy Dy", "tags": "011000010001101000101101010110100101011010111000000101110001111011010101222121111121211212211212111121122221112122212222222212112221112211221111111111111111111111111111111111", "positions_angstrom": [[4.136, 7.156, 6.467], [8.705, 9.758, 12.84], [7.456, 1.898, 10.617], [8.192, 3.64, 8.785], [0.783, 10.255, 6.119], [3.46, 0.611, 9.151], [5.888, 6.121, 8.686], [2.706, 6.451, 10.875], [10.328, 5.417, 8.064], [1.398, 2.364, 6.612], [1.23, 7.497, 6.038], [5.269, 8.247, 15.661], [8.815, 8.973, 11.434], [1.045, 3.868, 6.188], [3.097, 4.887, 10.852], [9.166, 0.664, 8.984], [3.33, 0.616, 7.544], [4.938, 7.411, 9.082], [0.543, 4.319, 12.964], [4.761, 0.127, 7.004], [6.148, 2.465, 12.841], [6.612, 5.391, 13.098], [5.347, 4.935, 7.663], [2.922, 0.743, 12.076], [4.253, 4.158, 8.573], [8.705, 8.774, 14.068], [7.31, 9.97, 7.22], [1.44, 6.608, 9.908], [8.91, 7.42, 11.042], [4.71, 5.647, 6.348], [8.428, 3.127, 10.283], [0.608, 2.029, 7.993], [0.932, 1.259, 5.483], [0.999, 0.73, 10.376], [3.703, 7.352, 8.026], [5.69, 4.582, 10.759], [5.804, 9.42, 7.288], [3.885, 2.592, 10.683], [6.891, 5.317, 11.546], [8.168, 1.87, 6.838], [0.027, 1.435, 9.384], [9.794, 10.191, 6.715], [7.364, 0.223, 12.747], [5.338, 0.47, 11.079], [4.088, 7.275, 10.498], [0.265, 6.257, 5.595], [1.03, 7.616, 7.667], [5.348, 8.243, 6.22], [2.071, 10.156, 7.137], [5.714, 8.797, 8.792], [7.937, 3.423, 7.212], [10.002, 2.695, 10.394], [8.584, 0.428, 7.462], [3.823, 0.969, 10.732], [4.283, 4.035, 10.186], [0.646, 5.955, 12.897], [6.418, 3.913, 7.035], [10.377, 4.962, 6.502], [2.784, 7.264, 5.61], [7.427, 6.741, 10.977], [8.819, 2.077, 14.262], [8.199, 4.298, 11.381], [1.069, 1.741, 14.402], [0.256, 6.779, 8.832], [6.528, 1.302, 11.808], [9.874, 6.561, 12.034], [2.973, 2.084, 6.914], [9.482, 7.425, 9.524], [0.846, 8.879, 5.268], [6.594, 7.81, 16.481], [8.918, 4.305, 6.257], [10.065, 1.106, 14.55], [3.096, -0.972, 25.408], [9.716, 6.026, 23.945], [5.582, 0.777, 23.645], [8.726, 4.242, 21.236], [5.579, 4.276, 23.652], [1.872, 6.129, 20.657], [9.887, 0.209, 15.862], [5.703, 3.011, 18.031], [6.68, 3.755, 15.334], [4.199, 0.679, 19.674], [0.33, 7.775, 23.652], [0.626, 6.458, 14.426], [0.328, 4.277, 23.658], [8.593, 0.325, 17.652], [1.369, 8.362, 18.864], [1.803, 0.777, 25.037], [5.71, -0.843, 20.197], [8.344, 2.525, 25.413], [8.305, 0.782, 23.449], [7.038, 3.996, 20.343], [9.58, -1.008, 21.83], [3.058, 0.784, 23.453], [8.462, 5.881, 18.151], [9.715, 2.526, 23.942], [2.894, 0.873, 21.243], [1.746, 2.653, 21.009], [0.504, 2.472, 19.177], [8.291, 0.673, 21.374], [5.58, 7.776, 23.649], [1.847, -1.045, 21.423], [9.33, 2.417, 21.793], [3.056, 7.774, 23.456], [3.094, 2.526, 25.411], [8.302, 4.275, 23.456], [1.802, 4.275, 25.041], [3.13, 7.732, 21.235], [4.146, 8.386, 19.651], [8.206, 7.846, 21.372], [1.801, 7.775, 25.04], [0.338, -1.01, 20.104], [8.344, -0.971, 25.403], [8.343, 6.026, 25.415], [7.051, 7.775, 25.037], [9.223, 6.084, 21.804], [9.719, -0.973, 23.936], [5.903, 2.525, 25.462], [3.053, 4.275, 23.455], [7.052, 0.777, 25.033], [3.093, 6.025, 25.41], [4.468, -0.973, 23.938], [5.905, -0.972, 25.462], [0.653, 2.525, 25.468], [2.897, 4.423, 21.234], [7.05, 4.275, 25.04], [9.151, 8.8, 17.368], [5.475, 2.81, 19.971], [0.656, -0.973, 25.463], [0.653, 6.028, 25.472], [5.902, 6.027, 25.465], [9.4, 0.422, 19.667], [4.342, -0.898, 21.851], [1.5, 0.617, 19.466], [4.465, 2.526, 23.937], [8.305, 7.772, 23.454], [6.631, 1.196, 20.476], [10.175, 4.225, 19.856], [0.331, 0.778, 23.649], [4.465, 6.024, 23.939], [4.168, 6.037, 21.827], [7.658, 7.704, 18.164], [7.03, -0.726, 18.598], [4.266, 2.534, 21.763], [3.16, 4.666, 15.617], [3.786, 3.949, 19.565], [4.015, 8.366, 16.748], [10.04, 0.268, 13.055], [6.39, 1.263, 14.809], [0.238, 6.299, 18.947], [10.24, 8.35, 15.554], [9.368, 2.278, 18.007], [2.079, 6.619, 12.363], [4.397, 2.221, 14.996], [3.011, -0.806, 18.196], [4.742, 6.994, 14.729], [1.499, 3.305, 17.721], [7.316, 1.345, 16.68], [7.08, -0.968, 21.686], [3.078, 0.29, 14.822], [1.021, 6.281, 16.945], [2.71, 6.998, 15.6], [8.34, 4.144, 13.967], [5.239, -0.742, 14.948], [6.744, 7.601, 20.042], [9.271, 4.443, 15.788], [0.872, 4.407, 15.833], [9.417, 7.936, 19.787], [7.79, 3.745, 17.315], [1.78, 9.013, 15.221], [3.684, 2.92, 17.127], [3.009, 0.87, 16.837], [1.1, 2.001, 12.15], [4.946, 4.336, 14.304]]}, "notes_on_the_results": {"known_limit": "Where our DFT code holds a lanthanide's 4f shell in the core, it uses pslibrary's PAW files with an added f projector. That projector was set by agreement with VASP, so a repeat in VASP isn't wholly independent. "}, "run_times": ["melt and quench of 2 cells with the learned potential PET-MAD, 64 runs (174 atoms): 2,479 to 5,408 s each on 4 vCPUs (AMD EPYC, Intel Xeon).", "r²SCAN relaxation in our DFT code, 127 runs (174 atoms): 151 to 1,354 s each on 16 vCPUs (AMD EPYC, Intel Xeon).", "HSE06 single point in our DFT code, 4 runs (174 atoms): 646 to 1,273 s each on 16 vCPUs (AMD EPYC, Intel Xeon)."]}